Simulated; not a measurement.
{"formula": "Pt2As", "space_group": "C2/m", "property": "orbital make-up of the electronic states", "method": {"name": "r²SCAN, with Löwdin's projections of the states", "program": "our DFT code", "known_error": "In our tests on 61 crystals, our DFT code and VASP agreed within 0.05 eV on a centre and 1 point on a share nine times in ten, but another choice of orbitals often changes a share by 10 to 60% of itself, and typically moves a centre by 0.1 eV, or by 0.3 for an early metal's d and 0.7 for a metal's p."}, "notes": ["Our DFT code projects the states on free atoms' orbitals, made orthogonal by Löwdin's method, and our own script averages over energy, so counts and shares are approximate.", "A shell's centre is the mean energy of the middle 80% of its filled states, over all its element's atoms, and its marks are the means around their 10% and 90% points. Its count includes its share of the bonds, so a formally empty shell has one too.", "Energies are from the Fermi level, and states are counted down to −12 eV, or −17 for As 4s and As 4p. A shell may have gaps between its marks, so its centre is a mean and needn't be a level. Weight in a distant band can pull a mark far out, and the centre too.", "Densities of states are of both spins, and are converged to about 5%, except beside narrow peaks and in dips. Those at the Fermi level are averaged over about 0.1 eV, so beside a steep edge they take in its tail.", "The rest of the states lies in shells that aren't named, such as most elements' outer s, or in no orbital, as between the atoms. Most metals' empty p shells aren't projected on, so their neighbours' counts and shares take in part of that weight.", "These states are calculated without spin–orbit coupling, which would split Pt 5d."], "structure": {"cell": {"a": 10.388, "b": 3.64, "c": 5.54, "beta": 108.85}, "sites": [["Pt", "4i", 0.0557, 0, 0.2742], ["Pt", "4i", 0.3639, 0, 0.3014], ["As", "4i", 0.3156, 0, 0.838]], "relaxed_in": "r²SCAN", "starting_structure": "a calculated one from the Alexandria database"}, "values": {"filled_shells": {"Pt 5d": {"electrons_per_atom": 8.9, "centre_eV": -3.56, "lower_mark_eV": -6.0, "upper_mark_eV": -1.4}, "As 4s": {"electrons_per_atom": 1.7, "centre_eV": -11.96, "lower_mark_eV": -13.7, "upper_mark_eV": -3.8}, "As 4p": {"electrons_per_atom": 3.3, "centre_eV": -5.05, "lower_mark_eV": -7.5, "upper_mark_eV": -1.2}}, "states_at_the_fermi_level_per_eV_per_atom": 0.45, "mean_states_per_eV_per_atom_in_ranges_from_the_fermi_level": {"−1.5 to 0 eV": 0.59, "−0.3 to 0 eV": 0.4, "0 to 0.3 eV": 0.52, "0 to 1.5 eV": 0.45}, "shares_at_the_fermi_level_percent": {"Pt 5d": 57, "As 4p": 24, "As 4s": 7, "the rest": 13}, "states_at_the_fermi_level_per_eV_per_atom_of_its_element": {"Pt 5d": 0.38, "As 4s": 0.093, "As 4p": 0.32}}, "ground_state": {"method": "r²SCAN", "program": "our DFT code", "energy_above_hull_meV_per_atom": 86, "magnetic_order": "none"}, "notes_on_the_results": {"notes": ["Within 1.5 eV of the Fermi level the density of states, per eV and atom and averaged over about 0.1 eV, is highest (1.13) at the lower end of that range. Within 1.5 eV of the Fermi level it is lowest (0.29) at the upper end of that range.", "The remaining notes are on the crystal's structure and ground state.", "Another structure of this formula, one from Alexandria in space group P6_3/mmc, lies 58 meV per atom below the crystal."]}, "run_times": {"this_property": ["Our DFT code, r²SCAN single point with density of states (6 atoms, 700 k-points, 4,693-point k-mesh for the density of states): 48 s on 16 vCPUs (Intel Xeon)."]}}